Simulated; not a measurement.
{"formula": "Ca4Al6WO16", "space_group": "I-43m", "property": "relaxed structure and ground state", "method": {"name": "RPBE", "program": "dft", "in_general": "The crystal is relaxed with density functional theory in a plane-wave PAW code, using RPBE, a GGA functional, with spin. DFT starts from a learned potential's guess (PET-MAD or PET-OMat) where that lies near the starting structure, and from the starting structure too where the guess goes far. A few collinear magnetic orders are tried wherever a moment survives, and the relaxation keeps the starting symmetry unless such an order lowers it. All this is at 0 K, for perfectly ordered crystals, without zero-point energy, spin–orbit coupling, a Hubbard U or long-range dispersion forces."}, "values": {"volume_Å3_per_atom": 16.1, "density_g_per_cm3": 2.91, "formation_energy_eV_per_atom": -2.806, "band_gap_eV": 4.14, "least_direct_gap_eV": 4.14, "magnetic_order": "none"}, "structure": {"cell": {"a": 9.544}, "sites": [["Ca", "8c", 0.2468, 0.2468, 0.2468], ["Al", "12d", 0.25, 0.5, 0], ["W", "2a", 0, 0, 0], ["O", "8c", 0.1083, 0.1083, 0.1083], ["O", "24g", 0.1532, 0.1532, 0.5436]], "relaxed_in": "RPBE", "starting_structure": "a calculated one from the Materials Project", "before_relaxation": {"space_group": "I-43m", "cell": {"a": 9.46}, "sites": [["Ca", "8c", 0.249, 0.249, 0.249], ["Al", "12d", 0.25, 0.5, 0], ["W", "2a", 0, 0, 0], ["O", "8c", 0.1104, 0.1104, 0.1104], ["O", "24g", 0.1534, 0.1534, 0.5437]]}}, "notes_on_the_results": {"notes": ["Relaxed Ca₄Al₆WO₁₆: space group I-43m, 27 atoms in the primitive cell, 16.10 Å³ per atom, 2.91 g/cm³", "Neighbours: Ca has 7 O (1 at 2.29, 3 at 2.36 and 3 at 3.10 Å). Al has 4 O at 1.78 Å [AlO₄ tetrahedron, angles 106 to 117°]. W has 4 O at 1.79 Å [WO₄ tetrahedron]. O1 has 1 W at 1.79 Å and 1 Ca at 2.29 Å. O2 has 2 Al at 1.78 Å (143° apart) and 2 Ca at 2.36 and 3.10 Å. The shortest Al–Al distance is 3.37 Å and Ca–Al 3.37 Å.", "Formation energy: −2.806 eV per atom, from fcc Ca (space group Fm-3m), fcc Al (space group Fm-3m), bcc W (space group Im-3m) and O₂ molecules.", "Magnetism: no moments survive from a start with parallel spins.", "Band gap (RPBE): 4.14 eV, direct, at Γ."]}, "run_times": {"this_calculation": ["The learned potential PET-MAD, first guess at the structure, which DFT may not use (27 atoms): 17 s on 4 vCPUs (AMD EPYC).", "RPBE single point, 2 runs (27 atoms): 19 s (3×3×3 k-mesh, spin-polarised) and 20 s (5×5×5 k-mesh) on 4 vCPUs (AMD EPYC).", "RPBE relaxation (27 atoms, 3×3×3 k-mesh, 6 steps): 16 s on 4 vCPUs (AMD EPYC).", "RPBE single point with band energies, 2 runs (27 atoms, 3×3×3 k-mesh): 12 s (bands at 2 k-points) and 25 s (bands at 22 k-points) on 4 vCPUs (AMD EPYC).", "Together these used 7.3 vCPU-minutes."]}}